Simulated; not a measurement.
{"formula": "VFe5Pt6", "space_group": "Cmmm", "property": "electric field gradients and quadrupole couplings", "method": {"name": "r²SCAN", "program": "dft", "known_error": "These runs use the DFT code's usual PAW data, as the ground state did."}, "notes": ["The gradients are for atoms at rest. Vzz is the tensor's principal value of largest size. A coupling is the size of eQVzz/h, for the isotope's tabulated quadrupole moment Q (Stone, IAEA, INDC(NDS)-0833, 2021). A site's number counts its element's sites in the structure's order.", "Spin–orbit coupling is left out, which can move the gradients at and beside Pt. In our tests it moved some heavy elements' by next to nothing, and Bi's in Bi₂Se₃ by over half.", "At V, Fe1, Fe2 and Fe3, a coarser mesh of k-points may change the gradient by up to a quarter, or by 0.04 × 10²¹ V/m² where it is small.", "The gradients are those of the magnetic state, whose order, uneven filling of the orbitals or slight distortion can give a site a gradient or an asymmetry that the structure's symmetry forbids. Where it makes a site's atoms differ, the largest is given. An NQR line leaves out the hyperfine field of that order, which would split it.", "The remaining notes are on the crystal's structure and ground state.", "r²SCAN can give a metal moments that are too large, or that the real one lacks, and can choose the wrong order."], "values": {"sites": {"V": {"Vzz_1e21_V_per_m2": -1.09, "asymmetry": 0.41, "isotope": "51V", "quadrupole_coupling_size_MHz": 1.37, "highest_NQR_line_MHz": 0.288}, "Fe1": {"Vzz_1e21_V_per_m2": 2.96, "asymmetry": 0.39}, "Fe2": {"Vzz_1e21_V_per_m2": 1.57, "asymmetry": 0.09}, "Fe3": {"Vzz_1e21_V_per_m2": 3.42, "asymmetry": 0.26}, "Pt1": {"Vzz_1e21_V_per_m2": 9.23, "asymmetry": 0.49, "Vzz_axis": "along c"}, "Pt2": {"Vzz_1e21_V_per_m2": 6.85, "asymmetry": 0.23, "Vzz_axis": "at 47° to its shortest bond (to Fe)"}}}, "structure": {"cell": {"a": 3.836, "b": 11.591, "c": 7.537}, "sites": [["V", "2a", 0, 0, 0], ["Fe", "2d", 0, 0, 0.5], ["Fe", "4i", 0, 0.3347, 0], ["Fe", "4j", 0, 0.334, 0.5], ["Pt", "4l", 0, 0.5, 0.2477], ["Pt", "8n", 0, 0.1667, 0.2489]], "relaxed_in": "r²SCAN", "starting_structure": "a calculated one from the Alexandria database"}, "ground_state": {"method": "r²SCAN", "program": "dft", "energy_above_hull_meV_per_atom": 0, "magnetic_order": "ferrimagnetic"}, "notes_on_the_results": {"notes": ["By Löwdin's projections in the DFT code, Pt1's d orbitals hold 9.01 electrons, and dxy + dx²−y² − (dxz + dyz)/2 − dz² is −0.03, with z along the axis of Vzz; Pt2's d orbitals hold 9.03 electrons, and dxy + dx²−y² − (dxz + dyz)/2 − dz² is −0.04, with z along the axis of Vzz. These counts move charge from anions to cations, so they compare only between sites with like neighbours, and to about 0.03 electron. A positive imbalance makes Vzz more positive, but uneven p orbitals, which aren't counted, often outweigh it.", "The gradient at Pt1 and Pt2 is what is left of large parts that cancel.", "We haven't compared a gradient at Pt1 and Pt2 with measurement, so the known error doesn't cover it."]}, "run_times": {"this_property": ["r²SCAN single point with electric field gradients (12 atoms, 1,152 k-points, spin-polarised): 2.0 min on 16 vCPUs (Intel Xeon).", "r²SCAN single point with electric field gradients on a coarser k-mesh as a check (12 atoms, 540 k-points, spin-polarised): 2.3 min on 4 vCPUs (Intel Xeon).", "r²SCAN single point (12 atoms, 540 k-points, spin-polarised): 56 s on 16 vCPUs (AMD EPYC).", "Together these used 57 vCPU-minutes."]}}